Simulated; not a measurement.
{"formula": "K2LaPuO6", "space_group": "Fm-3m", "property": "relaxed structure and formation energy", "method": {"name": "r²SCAN", "program": "dft", "known_error": "On compounds of Pa to Cm in our tests, with or without rVV10, it missed over 50 measured formation enthalpies by 0.07 to 0.08 eV per atom and 147 volumes by 2.2% on average."}, "notes": ["A learned potential took the relaxation's first steps, and DFT finished it. No distortion of lower symmetry was looked for, except any that an order of spins or orbitals brings, so the crystal may be unstable against one.", "The values with spin–orbit coupling rest on a further run, with no atom moved and the spins started along c. All the others leave it out. With Pa to Cm we haven't tested the coupling's effect on the formation energy against measurement, and it can differ much between functionals and between programs.", "The hull is built from a list of measured and predicted phases of these elements, in the same method. Most of those were relaxed by a learned potential and then loosely by DFT, which in a few left the potential's cell as it was.", "In our tests the cohesive energies of Th to Cm missed by up to 1 eV per atom.", "The density takes Pu's mass number as 244.", "The formation energy is relative to bcc K, double hcp La, distorted δ-Pu (not its usual form, antiferromagnetic in r²SCAN, unlike the real metal) and O₂ molecules.", "Our list of phases has no other structure of this formula, so none was compared.", "A partly filled 5f shell has several states in r²SCAN, and a calculation can end in one that is up to 0.1 eV per atom above the lowest, with another gap and another ranking of the magnetic orders.", "The moments on plutonium are the spins alone, without the orbital moment, which opposes the spin and is usually as large or larger. The real moments on plutonium, and their order, may be quite different, or they may vanish.", "Plutonium has no stable isotope, so this crystal is radioactive.", "Its gap is called direct or indirect in the zone of the magnetic cell, which is twice as large as the crystal's primitive cell and folds its bands. r²SCAN puts the filled 5f levels of plutonium too high and the empty ones too low, so the real gap may be much wider than r²SCAN's, as it was by 1.5 to 2 eV in our tests of three dioxides.", "With spin–orbit coupling a gap in r²SCAN is usually too narrow, so it needn't be nearer the real one than the gap without.", "r²SCAN can choose the wrong magnetic order, or give one to a crystal that really has none."], "values": {"formation_energy_eV_per_atom": -2.691, "energy_above_hull_meV_per_atom": 0, "cohesive_energy_eV_per_atom": 5.28, "band_gap_eV": 2.16, "gap_is_direct": true, "least_direct_gap_eV": 2.16, "density_g_per_cm3": 5.53, "volume_Å3_per_atom": 16.73, "magnetic_order": "antiferromagnetic", "kind_of_order_is_decided_in_this_method": true, "net_moment_μB_per_formula_unit": 0.0, "formation_energy_with_spin_orbit_eV_per_atom": -2.757, "band_gap_with_spin_orbit_eV": 1.56, "dimensions_of_bonding": 3, "is_polar": false, "nearest_neighbours_Å": {"Pu–O": 2.0, "La–O": 2.37, "K–O": 3.1}, "neighbours": {"K": "12 O at 3.10 Å [KO₁₂ cuboctahedron]", "La": "6 O at 2.37 Å [LaO₆ octahedron]", "Pu": "6 O at 2.00 Å [PuO₆ octahedron]", "O": "1 Pu at 2.00 Å, 1 La at 2.37 Å and 4 K at 3.10 Å"}, "shortest_distances_of_other_pairs_Å": {"K–La": 3.79, "K–Pu": 3.79}, "lowest_mixture_of_other_formulas": [{"formula": "K2PuO4", "space_group": "I4/mmm", "share_of_atoms": 0.7, "formation_energy_eV_per_atom": -2.475, "structure_is_from": "the Materials Project"}, {"formula": "La2O2(O2)", "space_group": "C2/m", "share_of_atoms": 0.3, "formation_energy_eV_per_atom": -3.141, "structure_is_by_analogy": true}], "energy_above_that_mixture_meV_per_atom": -16}, "structure": {"cell": {"a": 8.748}, "sites": [["K", "8c", 0.25, 0.25, 0.25], ["La", "4a", 0, 0, 0], ["Pu", "4b", 0.5, 0.5, 0.5], ["O", "24e", 0.2713, 0, 0]], "relaxed_in": "r²SCAN", "before_relaxation": {"source": "a calculated one from the Alexandria database", "space_group": "Fm-3m", "cell": {"a": 8.817}, "sites": [["K", "8c", 0.25, 0.25, 0.25], ["La", "4a", 0, 0, 0], ["Pu", "4b", 0.5, 0.5, 0.5], ["O", "24e", 0.2707, 0, 0]]}}, "notes_on_the_results": {"notes": ["Through its 6 O, La shares corners with 6 Pu. Through its 6 O, Pu shares corners with 6 La. That count leaves out K."]}, "run_times": {"relaxation_and_ground_state": ["The learned potential PET-OMat, first guess at the structure, which DFT may not use (10 atoms): 10 s on 4 vCPUs (Intel Xeon).", "r²SCAN single point, 7 runs: from 4 s (10 atoms, 4×4×4 k-mesh, light settings) to 35 s (20 atoms, 32 k-points, spin-polarised, light settings) on 4 vCPUs (Intel Xeon), summing to 2.5 min.", "r²SCAN single point, 3 runs (20 atoms, spin-polarised): from 19 s (108 k-points) to 24 s (32 k-points, light settings) on 16 vCPUs (Intel Xeon), summing to 66 s.", "r²SCAN relaxation (10 atoms, 4×4×4 k-mesh, spin-polarised, 5 steps): 44 s on 4 vCPUs (Intel Xeon).", "r²SCAN single point with band energies, 2 runs (20 atoms, 108 k-points, spin-polarised): 22 s (bands at 19 k-points) and 30 s (bands at 39 k-points) on 16 vCPUs (Intel Xeon).", "r²SCAN single point with band energies (20 atoms, 25 k-points, bands at 8 k-points, spin-polarised): 40 s on 4 vCPUs (Intel Xeon).", "r²SCAN+SOC single point with band energies, 2 runs (20 atoms, 25 k-points): 3.1 min (bands at 8 k-points) and 11 min (with a search for the band edges over many further k-points) on 16 vCPUs (Intel Xeon).", "Together these used 4.5 vCPU-hours."]}}